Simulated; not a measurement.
{"step": "CH3NC(CH3)(O)NCH3* → Me-amd* + O*", "abbreviations": {"Me-amd": "N,N'-dimethylacetamidinate, C4H9N2"}, "face": "Co(0001)", "about": "Part of a network of reactions for the thermal atomic layer deposition of Co on itself. The slab was cut from the crystal at rev-vdW-DF2's lattice (a = 2.478, c = 4.003 Å), and is 6.0 Å thick, with its lowest 50% of atoms held. It's a magnet in rev-vdW-DF2, with up to 1.7 μB on an atom, and the learned potentials that proposed its structures take no spin. In rev-vdW-DF2's tests of this slab with Cl, CO and an adatom, a finer k-mesh than the energies' moved an energy of adsorption by up to 0.02 eV (1.2%), a wider cell (where the site was the same) by 0.01 eV (0.7%), and more held layers by 0.02 eV (0.9%), where the percentages are of those energies' mean size. r²SCAN+rVV10 makes the clean slab a stronger magnet than rev-vdW-DF2 does (1.80 μB an atom against 1.67), and can stand apart on it: counted from CH₄ and H₂, it puts a C atom 0.67 eV higher, against at most 0.13 on the pure metals without spin.", "method": "Plane-wave PAW DFT in our DFT code. rev-vdW-DF2 made the structures and vibrations, from starts that learned potentials proposed, and r²SCAN+rVV10, optB88-vdW and RPBE are single points on those structures. optB88-vdW is close kin to rev-vdW-DF2, so their agreement shows little, and RPBE has no dispersion, so it binds large fragments too weakly. A star marks what is adsorbed. Each fragment is alone in its cell on a clean face, where a film that grows is crowded and rough. Energies are electronic, with no zero-point energy unless they say so. The slab is Co64, with its lowest 32 atoms held, in a cell of 0.85 nm² by 22.5 Å, with a dipole correction. Its k-mesh is 2×2 shifted for structures and 3×3 shifted for energies, which are extrapolated from a Gaussian smearing of 0.2 eV. Each energy had a search for lower electronic states. rev-vdW-DF2's also tested for a magnet, and the other methods have spin only where it found one. Wavenumbers are with the slab held still, so by the reduced mass the stretch of a bond to one of its atoms is too low, by up to about half where that atom is much the lighter. Reactants and products are each at their lowest found, and apart, from runs that aren't among those timed here. Atoms count as bonded within 1.22 times the sum of their covalent radii plus 0.1 Å, and hollows of different stacking aren't told apart.", "search": "The learned potential PET-MAD began 18 scans and 40 guesses with the bonds half made, and refined the lowest, which it also tried at 24 other places. Another learned potential climbed from 32 copies of the lowest tops. DFT tried 3 of the lowest paths, and a lower one may exist. Moves between sites and conformers are taken to be faster than the step. One calculator jumped between all these structures, which is the likely cause of any warning on its trajectory's energy.", "known_errors": ["Against 15 barriers of small molecules on Ru, Rh, Ir and NiAl, derived from measurements (three are those of functionals that match molecular beams, one of them RPBE), the mean absolute error was 0.41 eV (46% of the mean size) in rev-vdW-DF2, 0.50 (55%) in r²SCAN+rVV10, 0.35 (39%) in optB88-vdW and 0.16 (18%) in RPBE. On average rev-vdW-DF2 put the 7 from the gas 0.56 eV (77%) too low, the 5 splittings on the surface 0.29 eV (31%) too low and the 3 recombinations 0.28 eV (22%) too high. In rev-vdW-DF2, 29 differences between them of over 0.2 eV (0.87 on average) were 58% off, and 86% had the right sign. So rev-vdW-DF2 missed our pass mark (0.2 eV and 25%, with differences under 50% off and 85% right in sign). RPBE met it. Trends between faces are barely tested. No measured case had a halogen, a precursor or a large ligand, or was on Mo or a silicide.", "A random 162 steps were searched again on PET-MAD alone, about three times as hard and from another seed. In rev-vdW-DF2 its top was over 0.1 eV lower (about 14% of a typical barrier) in 24, and that much higher in 11. Only 10 of the lower ones were converged saddles that lead to the products, and those were at most 0.5 eV lower.", "As a test of the program alone, VASP made r²SCAN+rVV10 single points on the same structures for 1099 steps of smaller fragments without spin. Its barriers differed from our DFT code's by a mean 0.004 eV (0.6% of their mean size), and by at most 0.03."], "outcome": "The top is a saddle that was converged on DFT's forces, with a negative curvature along its mode. DFT relaxations from its two sides gave the structures before and after it. Those could stop at 0.05 eV/Å, so either may be a shelf and no true minimum.", "top_above_the_reactants_eV": {"rev-vdW-DF2": 0.17, "r²SCAN+rVV10": -0.25, "optB88-vdW": 0.16, "RPBE": 0.17, "range": "0.42 eV, 224% of their mean size (0.42 eV without RPBE)"}, "reaction_energy_eV": {"rev-vdW-DF2": -1.27, "r²SCAN+rVV10": -1.43, "optB88-vdW": -1.32, "RPBE": -1.47, "range": "0.20 eV, 15% of their mean size (0.16 eV without RPBE)", "signs": "agree"}, "rates": {"about": "By transition-state theory, at kT/h over the highest in free energy of the top and the two sides, with no tunnelling, diffusion or count of equivalent paths. Where two fragments meet, a constant is per site, and is to be multiplied by both coverages. The adsorbate's atoms vibrate harmonically on a rigid slab, with imaginary modes and those under 50 cm⁻¹ raised to that, which understates the entropy of what is loosely bound.", "°C": [200, 300, 400], "forward": {"rev-vdW-DF2_zero_point_change_to_the_top_eV": -0.04, "rev-vdW-DF2_prefactor_over_the_top_at_300_°C_per_s": "2.1e+13", "log10_rate_constant_per_s": {"rev-vdW-DF2": [11.9, 12.2, 12.4], "r²SCAN+rVV10": [13.0, 13.1, 13.1], "optB88-vdW": [12.0, 12.3, 12.5], "RPBE": [11.8, 12.1, 12.4], "range": [1.2, 1.0, 0.7], "range_without_RPBE": [1.1, 0.9, 0.7]}}, "backward": {"rev-vdW-DF2_zero_point_change_to_the_top_eV": -0.04, "rev-vdW-DF2_prefactor_over_the_top_at_300_°C_per_s": "9.2e+11", "log10_rate_constant_per_s": {"rev-vdW-DF2": [-3.0, -0.4, 1.5], "r²SCAN+rVV10": [-3.5, -0.8, 1.1], "optB88-vdW": [-3.4, -0.7, 1.2], "RPBE": [-5.1, -2.1, 0.0], "range": [2.1, 1.7, 1.5], "range_without_RPBE": [0.5, 0.4, 0.4]}}}, "in_rev-vdW-DF2": {"apart": {"CH3NC(CH3)(O)NCH3*": "N to 2 Co (×2); O to 1 Co", "Me-amd*": "N to 2 Co; N to 1 Co", "O*": "O to 3 Co"}, "along_the_path": {"before": {"eV_against_the_top_on_the_structures_mesh": -0.01, "parting_C6–O11_Å": 1.53, "bonded": "N to 2 Co (×2); O to 3 Co"}, "top": {"eV_against_the_top_on_the_structures_mesh": 0.0, "parting_C6–O11_Å": 1.64, "bonded": "N to 2 Co (×2); O to 3 Co"}, "after": {"eV_against_the_top_on_the_structures_mesh": -1.44, "parting_C6–O11_Å": 3.01, "bonded": "N to 1 Co; O to 3 Co; N to 2 Co"}}, "at_the_top": {"bonds_to_the_slab_Å": {"N5–Co(s)": [1.93, 2.15], "O11–Co(s)": [1.94, 2.0, 2.05], "N12–Co(s)": [2.03, 2.13]}, "own_bonds_Å": {"C1–N5": 1.47, "N5–C6": 1.44, "C6–C7": 1.51, "C6–O11": 1.64, "C6–N12": 1.43, "N12–C13": 1.47}, "bader_charge_e": -1.34, "bader_charges_e": {"C1": 0.32, "N5": -1.01, "C6": 0.89, "C7": 0.04, "O11": -0.96, "N12": -1.02, "C13": 0.3}, "work_function_eV": {"clean": 5.21, "with_it": 3.93}, "d_band_centre_of_the_bonded_atoms_when_clean_eV": -1.39, "moment_of_the_cell_μB": {"clean": 106.89, "with_it": 107.04}, "largest_move_of_a_slab_atom_Å": 0.25, "wavenumbers_cm-1": "297i 83 107 123 143 196 223 233 261 273 289 294 354 402 410 427 498 576 599 759 846 1003 1007 1069 1073 1084 1090 1121 1165 1224 1351 1385 1391 1405 1409 1416 1433 1441 1452 2857 2875 2915 2929 2945 2955 2960 3039 3059", "structure_Å": "C1 0.00 0.00 2.71; H2 -0.60 0.69 3.32; H3 0.62 -0.63 3.37; H4 -0.70 -0.67 2.18; N5 0.83 0.70 1.72; C6 1.84 1.58 2.25; C7 1.67 2.01 3.69; H8 1.92 1.19 4.38; H9 0.64 2.32 3.87; H10 2.33 2.86 3.91; O11 1.43 2.93 1.42; N12 3.15 1.26 1.80; C13 4.24 1.76 2.65; H14 4.26 1.23 3.62; H15 5.21 1.56 2.16; H16 4.18 2.85 2.84; Co(s) 1.30 -0.08 0.01; Co(s) 0.07 2.06 0.24; Co(s) 2.74 2.19 0.04; Co(s) 1.38 4.32 0.06; Co(s) 3.78 0.03 0.19"}}, "notes": ["In r²SCAN+rVV10 the top lies below the reactants or the products, so the barrier is only the rise to the higher of those."], "run_times": ["a search for a fragment's poses with the learned potential PET-MAD (80 atoms): 1,577 s on 16 vCPUs (AMD EPYC).", "a search for a step's saddles with the learned potential PET-MAD (80 atoms): 2,628 s on 16 vCPUs (Intel Xeon).", "rev-vdW-DF2 search for a saddle and its ends in our DFT code, with the learned potential PET-MAD choosing the steps, 2 runs (80 atoms): 828 to 1,098 s each on 16 vCPUs (AMD EPYC).", "rev-vdW-DF2 relaxation of a slab in our DFT code (64 atoms): 82 s on 16 vCPUs (Intel Xeon).", "rev-vdW-DF2 single point on a slab in our DFT code, with a search for lower electronic states, 3 runs (64 to 80 atoms): 138 to 294 s each on 16 vCPUs (AMD EPYC, Intel Xeon).", "r²SCAN+rVV10 single point on a slab in our DFT code, with a search for lower electronic states, 2 runs (64 to 80 atoms): 241 to 402 s each on 16 vCPUs (AMD EPYC).", "optB88-vdW single point on a slab in our DFT code, with a search for lower electronic states, 2 runs (64 to 80 atoms): 277 to 345 s each on 16 vCPUs (Intel Xeon).", "RPBE single point on a slab in our DFT code, with a search for lower electronic states, 2 runs (64 to 80 atoms): 124 to 201 s each on 16 vCPUs (AMD EPYC).", "searches for saddles and their ends with a learned potential, and not DFT (80 atoms): 24 s on one shared H100.", "rev-vdW-DF2 force constants of an adsorbate by finite differences in our DFT code, 3 runs (80 atoms): 659 to 2,478 s each on 16 vCPUs (AMD EPYC, Intel Xeon)."]}